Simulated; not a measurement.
{"formula": "Cu3RhF8", "space_group": "C222", "property": "relaxed structure and formation energy", "method": {"name": "r²SCAN", "program": "dft", "known_error": "On oxides and halides in our tests, it missed measured formation enthalpies by 0.07 eV per atom and volumes by 1% on average. Its competing phases and elements may have used any of our builds. Put on one zero, their energies agreed within 0.13 meV per atom in nine of ten, but about one magnetic run in fifty ended in another state."}, "notes": ["A learned potential took the relaxation's first steps, and DFT finished it. No distortion of lower symmetry was looked for, except any that an order of spins or orbitals brings, so the crystal may be unstable against one.", "The hull is built from a list of measured and predicted phases of these elements, in the same method. Most of those were relaxed by a learned potential and then loosely by DFT, which in a few left the potential's cell as it was.", "In our tests the cohesive energies of 22 transition metals missed by 0.4 eV per atom on average, and a compound carries its elements' errors in proportion.", "A label such as Cu1 counts that element's sites, in the structure's order.", "The formation energy is relative to fcc Cu, fcc Rh and F₂ molecules.", "Our list of phases has no other structure of this formula, so none was compared.", "Without a U, r²SCAN can turn an insulating oxide or halide with moments into a metal.", "r²SCAN can give a metal moments that are too large, or that the real one lacks, and can choose the wrong order."], "caution": "Some of these results are doubtful; see the notes after them.", "values": {"formation_energy_eV_per_atom": -1.65, "energy_above_hull_meV_per_atom": 128, "cohesive_energy_eV_per_atom": 3.66, "band_gap_eV": 0.0, "states_at_fermi_level_per_eV_per_atom": 0.23, "unenhanced_sommerfeld_coefficient_mJ_per_K2_per_mol_of_atoms": 0.55, "density_g_per_cm3": 4.72, "volume_Å3_per_atom": 13.05, "magnetic_order": "ferromagnetic", "kind_of_order_is_decided_in_this_method": true, "net_moment_μB_per_formula_unit": 2.0, "dimensions_of_bonding": 3, "is_polar": false, "nearest_neighbours_Å": {"Cu–F": 1.91, "Rh–F": 1.97}, "neighbours": {"Cu1": "6 F (2 at 1.91 and 4 at 2.08 Å) [CuF₆ octahedron, angles 79 to 101°]", "Cu2": "6 F (2 at 2.05, 2 at 2.11 and 2 at 2.30 Å) [CuF₆ octahedron, uneven bonds, angles 76 to 106°]", "Rh": "6 F (4 at 1.97 and 2 at 1.99 Å) [RhF₆ octahedron, angles 85 to 96°]", "F1": "3 Cu (1 at 1.91 and 2 at 2.05 Å)", "F2": "1 Rh at 1.99 Å and 2 Cu at 2.11 Å", "F3": "1 Rh at 1.97 Å and 2 Cu at 2.08 and 2.30 Å"}, "shortest_distances_of_other_pairs_Å": {"Cu–Rh": 3.06, "Cu–Cu": 3.12}, "lowest_mixture_of_other_formulas": [{"formula": "CuF2", "space_group": "P2_1/c", "share_of_atoms": 0.75, "formation_energy_eV_per_atom": -1.833, "structure_is_from": "the Materials Project"}, {"formula": "RhF3", "space_group": "R-3c", "share_of_atoms": 0.222, "formation_energy_eV_per_atom": -1.811, "structure_is_from": "the Materials Project"}, {"formula": "Rh", "share_of_atoms": 0.028}], "energy_above_that_mixture_meV_per_atom": 128}, "structure": {"cell": {"a": 5.348, "b": 9.574, "c": 6.118}, "sites": [["Cu", "2a", 0, 0, 0], ["Cu", "4k", 0.25, 0.25, 0.7578], ["Rh", "2d", 0, 0, 0.5], ["F", "4g", 0, 0.2, 0], ["F", "4h", 0, 0.208, 0.5], ["F", "8l", 0.2474, 0.0104, 0.7383]], "relaxed_in": "r²SCAN", "before_relaxation": {"source": "a calculated one from the Alexandria database", "space_group": "C222", "cell": {"a": 5.456, "b": 9.565, "c": 6.302}, "sites": [["Cu", "2a", 0, 0, 0], ["Cu", "4k", 0.25, 0.25, 0.7596], ["Rh", "2d", 0, 0, 0.5], ["F", "4g", 0, 0.203, 0], ["F", "4h", 0, 0.2106, 0.5], ["F", "8l", 0.2451, 0.0148, 0.7349]]}}, "notes_on_the_results": {"notes": ["The states at the Fermi level are averaged over about 0.1 eV. Its bands overlap so little that this average may be what gives it most of them, so they and the Sommerfeld coefficient are only rough.", "Through its 6 F, Cu1 shares edges with 4 Cu and 2 Rh. Through its 6 F, Cu2 shares edges with 2 Cu and 2 Rh, and corners with 4 Cu (Cu–F–Cu 153 to 158°). Through its 6 F, Rh shares edges with 6 Cu.", "It has no gap, as the valence and conduction bands overlap, by at least 0.04 eV."]}, "run_times": {"relaxation_and_ground_state": ["The learned potential PET-MAD, first guess at the structure, which DFT may not use (12 atoms): 19 s on 4 vCPUs (AMD EPYC).", "r²SCAN single point, 8 runs (12 atoms): from 14 s (180 k-points, light settings) to 26 s (192 k-points, spin-polarised, light settings) on 4 vCPUs (AMD EPYC), summing to 2.9 min.", "r²SCAN single point, 11 runs (spin-polarised): from 15 s (12 atoms, 576 k-points) to 73 s (24 atoms, 288 k-points) on 16 vCPUs (AMD EPYC), summing to 4.4 min.", "r²SCAN relaxation, 2 runs (12 atoms, spin-polarised): 24 s (240 k-points, 7 steps) and 39 s (576 k-points, 6 steps) on 16 vCPUs (AMD EPYC).", "r²SCAN single point with band energies, 4 runs (12 atoms, 576 k-points, spin-polarised): from 20 s (bands at 11 k-points) to 67 s (bands at 834 k-points) on 16 vCPUs (AMD EPYC), summing to 2.5 min.", "Together these used 2.3 vCPU-hours."]}}